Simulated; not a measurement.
{"formula": "Sr2FeH6", "space_group": "Fm-3m", "property": "Seebeck coefficient against doping and temperature", "of": {"carriers": "electrons"}, "method": {"name": "Boltzmann equation at a constant relaxation time, on r²SCAN's bands with spin–orbit coupling", "program": "The DFT code and BoltzTraP2 26.3.1", "known_error": "In our only tests with gaps over 1 eV in r²SCAN, on three oxides and TiCoSb, whose gaps reach 2.2 eV, it fell short of all 14 measured coefficients, typically by a third."}, "notes": ["BoltzTraP2 interpolated the bands from 66 k-points that symmetry leaves distinct, and misses further points near the edges by about 1 meV.", "Each mass is that of one parabolic band with as many electrons and the same conductivity or Seebeck coefficient.", "While one sign of carrier conducts, the coefficient depends on how the relaxation time changes with energy, and not on its length. The second set of values has scattering in proportion to the density of states, which in doped crystals missed measurements by more, nearly always falling short, and sometimes had the wrong sign.", "Doping only moves the Fermi level in the static crystal's bands, which is crude at 10²¹ per cm³. Phonon drag and polarons are left out, and whether the crystal can be so doped or so heated isn't calculated.", "The remaining notes are on the crystal's structure and ground state.", "The gap in r²SCAN is typically 20 to 30% too narrow, by our tests."], "caution": "Some of these results are doubtful; see the notes after them.", "structure": {"cell": {"a": 7.403}, "sites": [["Sr", "8c", 0.25, 0.25, 0.25], ["Fe", "4a", 0, 0, 0], ["H", "24e", 0.218, 0, 0]], "relaxed_in": "r²SCAN", "starting_structure": "a calculated one from the Materials Project"}, "values": {"net_doping_per_cm3": [1e+18, 1e+19, 1e+20, 1e+21], "seebeck_coefficient_microvolt_per_K": {"300 K": [-624, -426, -234, -84], "600 K": [-718, -520, -324, -145], "900 K": [-768, -570, -373, -184]}, "seebeck_coefficient_with_scattering_by_density_of_states_microvolt_per_K": {"300 K": [-568, -371, -184, -45], "600 K": [-662, -464, -270, -104], "900 K": [-723, -525, -329, -154]}, "conductivity_over_relaxation_time_1e18_per_ohm_m_s": {"300 K": [0.022, 0.22, 2.2, 20], "600 K": [0.021, 0.21, 2.1, 19], "900 K": [0.019, 0.19, 1.9, 18]}, "fermi_level_above_the_conduction_band_bottom_eV": {"300 K": [-0.12, -0.06, 0.0, 0.12], "600 K": [-0.3, -0.18, -0.06, 0.1], "900 K": [-0.5, -0.33, -0.14, 0.07]}, "conductivity_mass_in_electron_masses": {"300 K": [1.3, 1.3, 1.3, 1.4], "600 K": [1.4, 1.4, 1.4, 1.5], "900 K": [1.5, 1.5, 1.5, 1.5]}, "seebeck_mass_in_electron_masses": {"300 K": [2.7, 2.7, 2.8, 2.9], "600 K": [2.9, 2.9, 2.9, 2.9], "900 K": [2.8, 2.8, 2.8, 2.8]}, "highest_power_factor_over_relaxation_time_1e10_W_per_m_K2_s": {"300 K": 15, "600 K": 41, "900 K": 62}, "doping_at_that_power_factor_per_cm3": {"300 K": 4e+20, "600 K": 1e+21, "900 K": 1e+21}, "seebeck_coefficient_at_that_power_factor_microvolt_per_K": {"300 K": -127, "600 K": -145, "900 K": -184}, "gap_of_these_bands_eV": 1.83}, "ground_state": {"method": "r²SCAN", "program": "dft", "energy_above_hull_meV_per_atom": 0, "magnetic_order": "none"}, "notes_on_the_results": {"notes": ["The bands have a gap of 1.83 eV, against a gap of 1.86 eV without spin–orbit coupling.", "Within 0.3 eV of their bottom, the conduction bands have minima at X (3 valleys). Valleys with a barrier of under 15 meV between them count as one.", "The highest power factor is sought among the dopings of 10¹⁷ to 10²¹ per cm³ that give the coefficient the carriers' own sign, and leave the Fermi level within 0.5 eV of the gap. At 600 and 900 K it is still rising at one of those limits."]}, "run_times": {"this_property": ["r²SCAN+SOC single point with band energies, 2 runs (9 atoms, 5×5×5 k-mesh): 13 s (bands at 16 k-points) and 14 s (bands at 20 k-points) on 4 vCPUs (Intel Xeon).", "r²SCAN+SOC single point with band energies (9 atoms, 5×5×5 k-mesh, bands at 70 k-points): 10 s on 16 vCPUs (Intel Xeon).", "BoltzTraP2, band interpolation and Boltzmann transport (9 atoms, 4 bands, 66 irreducible k-points): 6 s on 4 vCPUs (AMD EPYC).", "BoltzTraP2, band interpolation and search for valleys (9 atoms, 4 bands, 66 irreducible k-points): 3 s on 4 vCPUs (AMD EPYC).", "Together these used 5.1 vCPU-minutes."]}}